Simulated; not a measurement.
{"formula": "RhGeS3", "space_group": "P2_1/m", "property": "optical response and colour of a metal", "method": {"name": "r²SCAN+rVV10", "program": "dft", "known_error": "In our tests on 21 metals, its reflectance near 633 nm missed the measured one by 4 percentage points in the median, but by 19 to 28 in copper, TiN and AuAl₂, and in an earlier test by 38 in VN."}, "notes": ["The spectrum is that of independent particles, without local fields or spin–orbit coupling. The free electrons' damping isn't calculated, but taken as 0.1 eV. The transitions between bands are smeared by 0.1 eV, and their lifetimes, which would smooth peaks and dips, are left out.", "A reflectance is a flat surface's at normal incidence, and the colour is that of its mirror reflection in daylight. They and ε are means over polarisations. The film is free-standing and has that mean ε, and the sunlight is AM1.5G. The sphere is far smaller than the wavelength, and a value for a range is a mean over photon energy. The dip is the lowest clear local minimum from 390 to 750 nm, and its place is only rough.", "Local fields would change ε most for light polarised perpendicular to its layers.", "The lowest plasmon is taken as the first energy at which ε₁ rises through zero with an ε₂ under 2, or under 5 if that zero is sharp. The strongest peak of energy loss can lie far higher. Over 8 eV ε₁ often grazes zero, so the plasmon can be many eV wide, and another zero could have counted. Its energy hasn't been tested against measurement."], "structure": {"cell": {"a": 6.081, "b": 3.501, "c": 8.617, "beta": 90.69}, "sites": [["Rh", "2e", 0.0794, 0.25, 0.1722], ["Ge", "2e", 0.4161, 0.25, 0.8002], ["S", "2e", 0.0765, 0.25, 0.6804], ["S", "2e", 0.4049, 0.25, 0.3276], ["S", "2e", 0.7796, 0.25, 0.9883]], "relaxed_in": "r²SCAN+rVV10", "starting_structure": "a calculated one from the Alexandria database"}, "values": {"unscreened_plasma_energy_of_free_electrons_eV": 1.94, "least_unscreened_plasma_energy_over_polarisations_eV": 1.5, "polarisation_of_plasmon_and_onset": "in the direction in which the crystal conducts best", "lowest_plasmon_eV": 21.0, "interband_onset_eV": 0.54, "reflectance_percent": {"450 nm": 44, "550 nm": 41, "633 nm": 46, "650 nm": 46}, "permittivity_at_633_nm": {"ε1": 9.0, "ε2": 15}, "dip_in_reflectance": {"wavelength_nm": 520, "reflectance_percent": 39}, "interband_ε2": {"0.5 eV": 4.5, "0.75 eV": 8.0, "1 eV": 7.6, "1.25 eV": 9.3, "1.5 eV": 17, "2 eV": 15, "3 eV": 12, "5 eV": 8.6}, "colour_CIELAB": {"L*": 71, "a*": 5, "b*": 0, "C*": 5}, "sunlight_absorbed_by_an_opaque_piece_percent": 57, "daylight_through_a_10_nm_film_percent": 31, "width_of_hyperbolic_range_eV": 0.08, "absorption_of_a_small_sphere_in_water_um2_per_um3": {"400 to 700 nm": 12, "700 to 1350 nm": 3.0}, "mean_interband_ε2_from_800_to_2500_nm": 9.7}, "ground_state": {"method": "r²SCAN+rVV10", "program": "dft", "energy_above_hull_meV_per_atom": 71, "magnetic_order": "none"}, "notes_on_the_results": {"notes": ["The free electrons' plasma energy is 1.94 eV (2.4 along b, 1.8 at 5° from a and 1.5 nearly perpendicular to the ab plane). The plasmon is given for light polarised in the direction in which the crystal conducts best. That polarisation's ε₁ first rises through zero at 0.50 eV, but with an ε₂ of 5.1 that is too damped to count as a plasmon. The lowest zero that is sharp, or has little loss, is the plasmon at 21.00 eV.", "Up to 8 eV, the mean ε₂ of the transitions between bands has local peaks of 18 at 1.7 eV and 15 at 2.7 eV. For light polarised in the direction in which the crystal conducts best, the ε₂ of the transitions between bands first reaches 1 at 0.54 eV. A clear window, in which it stays under 1 just above the plasmon, is looked for only where the plasmon lies under 5 eV.", "At 633 nm, depending on the polarisation, the reflectance runs from 42 to 51%, a contrast of 9 points.", "The absorption of a small sphere of it in water has no strong, clear peak between 0.5 and 5 eV, but rises to 50 μm² per μm³ by 5 eV. The sphere's plasmon needs ε₁ near −3.5 and a small ε₂.", "From 0.36 eV to 0.44 eV the crystal is hyperbolic: ε₁ is negative for one polarisation and positive for another, and in both larger in size than ε₂. The loss matters least at 0.38 eV, where ε is −16 + 10i along b and 12 + 7.3i nearly perpendicular to the bc plane. Its lower end is set by the positive ε₁, and just beyond it ε is 7.0 + 8.3i at 13° from a. Its upper end is set by the negative ε₁, and just beyond it ε is −5.7 + 6.6i along b."]}, "run_times": {"this_property": ["r²SCAN+rVV10 single point with independent-particle optics (10 atoms, 288 k-points, 114 bands, k·p interpolation between the k-points): 34 s on 16 vCPUs (AMD EPYC)."]}}